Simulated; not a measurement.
{"step": "cyclo[CH2CH2CH2CHCH]* → cyclo[CH2CH2CHCHCH]* + H*", "face": "HfN(100)", "about": "Part of a network of reactions for the thermal atomic layer deposition of HfN on itself. The slab was cut from the crystal at rev-vdW-DF2's lattice (a = 4.529 Å), and is 6.9 Å thick, with its lowest 50% of atoms held and Hf and N outermost. In rev-vdW-DF2 it had the lowest surface energy of 6 endings with the film's own formula, of 6 low-index faces that aren't polar, each in its smallest cell. In rev-vdW-DF2's tests of this slab with Cl, CO and an adatom, a finer k-mesh than the energies' moved an energy of adsorption by up to 0.02 eV (1.1%), a wider cell (where the site was the same) by 0.01 eV (0.6%), and more held layers by 0.07 eV (3.0%), where the percentages are of those energies' mean size. Its low work function can bring the program's warning of density in the vacuum, but 7.5 Å more vacuum moved the energies of NH₃, NH₂ and Br by at most 0.001 eV (0.1% of their binding). Vibrations are taken on a rigid slab, so by the reduced mass the stretch of a bond to one of its N, other than H's, can be a quarter or more too low.", "method": "Plane-wave PAW DFT in our DFT code. rev-vdW-DF2 made the structures and vibrations, from starts that learned potentials proposed, and r²SCAN+rVV10, optB88-vdW and RPBE are single points on those structures. optB88-vdW is close kin to rev-vdW-DF2, so their agreement shows little, and RPBE has no dispersion, so it binds large fragments too weakly. A star marks what is adsorbed. Each fragment is alone in its cell on a clean face, where a film that grows is crowded and rough. Energies are electronic, with no zero-point energy unless they say so. The slab is Hf40N40, with its lowest 40 atoms held, in a cell of 1.03 nm² by 25 Å, with a dipole correction. Its k-mesh is 2×2 shifted for structures and 3×3 for energies, which are extrapolated from a Gaussian smearing of 0.2 eV. Each energy had a search for lower electronic states. rev-vdW-DF2's also tested for a magnet, and the other methods have spin only where it found one. Wavenumbers are with the slab held still, so by the reduced mass the stretch of a bond to one of its atoms is too low, by up to about half where that atom is much the lighter. Reactants and products are each at their lowest found, and apart, from runs that aren't among those timed here. Free molecules and solids were relaxed in rev-vdW-DF2 too, in cells and meshes of their own, and each method has one cutoff for them and the slab. Atoms count as bonded within 1.22 times the sum of their covalent radii plus 0.1 Å, and hollows of different stacking aren't told apart.", "search": "The learned potential PET-MAD began 18 scans and 40 guesses with the bonds half made, and refined the lowest, which it also tried at 24 other places. Another learned potential climbed from 32 copies of the lowest tops. DFT tried 3 of the lowest paths, and a lower one may exist. Moves between sites and conformers are taken to be faster than the step. One calculator jumped between all these structures, which is the likely cause of any warning on its trajectory's energy.", "known_errors": ["Against 15 barriers of small molecules on Ru, Rh, Ir and NiAl, derived from measurements (three are those of functionals that match molecular beams, one of them RPBE), the mean absolute error was 0.41 eV (46% of the mean size) in rev-vdW-DF2, 0.50 (55%) in r²SCAN+rVV10, 0.35 (39%) in optB88-vdW and 0.16 (18%) in RPBE. On average rev-vdW-DF2 put the 7 from the gas 0.56 eV (77%) too low, the 5 splittings on the surface 0.29 eV (31%) too low and the 3 recombinations 0.28 eV (22%) too high. In rev-vdW-DF2, 29 differences between them of over 0.2 eV (0.87 on average) were 58% off, and 86% had the right sign. So rev-vdW-DF2 missed our pass mark (0.2 eV and 25%, with differences under 50% off and 85% right in sign). RPBE met it. Trends between faces are barely tested. No measured case had a halogen, a precursor or a large ligand, or was on Mo or a silicide.", "A random 162 steps were searched again on PET-MAD alone, about three times as hard and from another seed. In rev-vdW-DF2 its top was over 0.1 eV lower (about 14% of a typical barrier) in 24, and that much higher in 11. Only 10 of the lower ones were converged saddles that lead to the products, and those were at most 0.5 eV lower.", "As a test of the program alone, VASP made r²SCAN+rVV10 single points on the same structures for 1099 steps of smaller fragments without spin. Its barriers differed from our DFT code's by a mean 0.004 eV (0.6% of their mean size), and by at most 0.03."], "outcome": "The top is a saddle that was converged on DFT's forces, with a negative curvature along its mode. DFT relaxations from its two sides gave the structures before and after it. Those could stop at 0.05 eV/Å, so either may be a shelf and no true minimum.", "top_above_the_reactants_eV": {"rev-vdW-DF2": 0.81, "r²SCAN+rVV10": 0.9, "optB88-vdW": 0.81, "RPBE": 0.91, "range": "0.10 eV, 12% of their mean size (0.09 eV without RPBE)"}, "top_above_the_free_molecule_eV": {"rev-vdW-DF2": -0.3, "r²SCAN+rVV10": -0.71, "optB88-vdW": -0.51, "RPBE": 0.76, "range": "1.47 eV, 258% of their mean size (0.41 eV without RPBE)", "signs": "differ, but only by RPBE's"}, "reaction_energy_eV": {"rev-vdW-DF2": -0.17, "r²SCAN+rVV10": -0.17, "optB88-vdW": -0.21, "RPBE": -0.05, "range": "0.16 eV, 107% of their mean size (0.04 eV without RPBE)", "signs": "agree"}, "rates": {"about": "By transition-state theory, at kT/h over the highest in free energy of the top and the two sides, with no tunnelling, diffusion or count of equivalent paths. Where two fragments meet, a constant is per site, and is to be multiplied by both coverages. The adsorbate's atoms vibrate harmonically on a rigid slab, with imaginary modes and those under 50 cm⁻¹ raised to that, which understates the entropy of what is loosely bound.", "°C": [200, 300, 400], "forward": {"rev-vdW-DF2_zero_point_change_to_the_top_eV": -0.14, "rev-vdW-DF2_prefactor_over_the_top_at_300_°C_per_s": "6.9e+12", "log10_rate_constant_per_s": {"rev-vdW-DF2": [5.7, 7.0, 7.9], "r²SCAN+rVV10": [4.7, 6.2, 7.2], "optB88-vdW": [5.7, 7.0, 7.9], "RPBE": [4.6, 6.1, 7.1], "range": [1.1, 0.9, 0.8], "range_without_RPBE": [1.0, 0.8, 0.7]}}, "backward": {"rev-vdW-DF2_zero_point_change_to_the_top_eV": -0.02, "rev-vdW-DF2_prefactor_over_the_top_at_300_°C_per_s": "2.4e+12", "log10_rate_constant_per_s": {"rev-vdW-DF2": [2.2, 4.0, 5.2], "r²SCAN+rVV10": [1.3, 3.2, 4.6], "optB88-vdW": [1.8, 3.6, 4.9], "RPBE": [2.4, 4.2, 5.4], "range": [1.1, 1.0, 0.8], "range_without_RPBE": [0.9, 0.8, 0.6]}}, "from_the_gas": {"about": "Of an ideal gas that is trapped at every collision, and then either leaves or takes this step, on 15 sites a nm².", "collisions_per_site_and_s_at_10_Pa": [9800.0, 8900.0, 8200.0], "log10_chance_per_collision": {"rev-vdW-DF2": [-0.4, -0.9, -1.4], "r²SCAN+rVV10": [0.0, 0.0, 0.0], "optB88-vdW": [0.0, 0.0, -0.2], "RPBE": [-11.4, -10.2, -9.3], "range": [11.4, 10.2, 9.3], "range_without_RPBE": [0.4, 0.9, 1.4]}}}, "in_rev-vdW-DF2": {"apart": {"cyclo[CH2CH2CH2CHCH]*": "C to 1 Hf (×2)", "cyclo[CH2CH2CHCHCH]*": "C to 1 Hf (×2)", "H*": "H to 1 Hf"}, "along_the_path": {"before": {"eV_against_the_top_on_the_structures_mesh": -0.79, "parting_C5–H6_Å": 1.13, "bonded": "C to 1 Hf (×2)"}, "top": {"eV_against_the_top_on_the_structures_mesh": 0.0, "parting_C5–H6_Å": 1.7, "bonded": "C to 1 Hf (×2); H to 1 Hf"}, "after": {"eV_against_the_top_on_the_structures_mesh": -0.72, "parting_C5–H6_Å": 3.88, "bonded": "C to 1 Hf (×2); H to 1 Hf"}}, "at_the_top": {"bonds_to_the_slab_Å": {"C1–Hf(s)": [2.33], "C3–Hf(s)": [2.52], "H6–Hf(s)": [1.99]}, "own_bonds_Å": {"C1–C3": 1.54, "C3–C5": 1.4, "C5–C8": 1.51, "C1–C11": 1.55, "C8–C11": 1.54}, "bader_charge_e": -1.15, "bader_charges_e": {"C1": -0.37, "C3": -0.26, "C5": -0.01, "C8": 0.05, "C11": 0.06}, "work_function_eV": {"clean": 2.87, "with_it": 3.09}, "d_band_centre_of_the_bonded_atoms_when_clean_eV": 1.44, "largest_move_of_a_slab_atom_Å": 0.23, "wavenumbers_cm-1": "750i 92 106 141 190 215 282 387 489 582 640 684 786 806 850 886 894 934 963 986 991 1049 1089 1160 1190 1210 1243 1272 1311 1374 1411 1450 2667 2847 2894 2936 2976 2982 3066", "structure_Å": "C1 0.00 0.00 2.28; H2 -0.11 -0.87 2.96; C3 1.47 0.47 2.31; H4 2.30 -0.25 2.40; C5 1.60 1.72 2.93; H6 1.50 3.09 1.93; H7 2.56 2.08 3.31; C8 0.32 2.03 3.68; H9 0.08 3.10 3.76; H10 0.43 1.63 4.70; C11 -0.74 1.21 2.91; H12 -1.18 1.89 2.13; H13 -1.60 0.91 3.54; Hf(s) -0.60 -0.49 0.09; Hf(s) 2.42 0.53 -0.02; Hf(s) 1.41 3.58 0.00"}}, "notes": ["No barrier was sought between the gas and its adsorbed state."], "run_times": ["a search for a fragment's poses with the learned potential PET-MAD (93 atoms): 559 s on 16 vCPUs (AMD EPYC).", "a search for a step's saddles with the learned potential PET-MAD (93 atoms): 348 s on 16 vCPUs (Intel Xeon).", "rev-vdW-DF2 search for a saddle and its ends in our DFT code, with the learned potential PET-MAD choosing the steps (93 atoms): 1,068 s on 16 vCPUs (AMD EPYC).", "rev-vdW-DF2 relaxation of a slab in our DFT code (80 atoms): 41 s on 16 vCPUs (AMD EPYC).", "rev-vdW-DF2 single point on a slab in our DFT code, with a search for lower electronic states, 3 runs (80 to 93 atoms): 50 to 641 s each on 16 vCPUs (AMD EPYC, Intel Xeon).", "r²SCAN+rVV10 single point on a slab in our DFT code, with a search for lower electronic states, 2 runs (80 to 93 atoms): 185 to 219 s each on 16 vCPUs (AMD EPYC).", "optB88-vdW single point on a slab in our DFT code, with a search for lower electronic states, 2 runs (80 to 93 atoms): 68 to 123 s each on 16 vCPUs (AMD EPYC).", "RPBE single point on a slab in our DFT code, with a search for lower electronic states, 2 runs (80 to 93 atoms): 60 to 88 s each on 16 vCPUs (AMD EPYC, Intel Xeon).", "searches for saddles and their ends with a learned potential, and not DFT (93 atoms): 24 s on one shared H100.", "rev-vdW-DF2 force constants of an adsorbate by finite differences in our DFT code, 3 runs (93 atoms): 726 to 894 s each on 16 vCPUs (AMD EPYC, Intel Xeon)."]}